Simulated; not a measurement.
{"formula": "Er2Ge2O7", "space_group": "P4_12_12", "property": "point defect", "of": {"defect": "Cl on O's site", "site": ["O", "8b", 0.0645, 0.6623, 0.179]}, "method": {"name": "HSE06 supercell at one k-point, with the atoms held where r²SCAN left them after a search in PBEsol, and corrected for its size", "program": "VASP 6.6.1, with our DFT code for the band gap and the permittivities, and pydefect 0.10.1 for the correction"}, "notes": ["Only the nearest neighbours are listed, so longer bonds may be left out.", "The remaining notes are on the crystal's structure and ground state.", "A real form can lie above another if it is made at high pressure or temperature. DFT can also misrank two forms, as r²SCAN puts rutile above anatase, and hcp Co above bcc.", "Er is calculated as trivalent, with its 4f electrons held in the core, so their moment and levels are left out. Its PAW file is pslibrary's, regenerated with an added f projector that was set by agreement with VASP.", "The gap in r²SCAN is usually too narrow, but the 4f levels that are left out, above all Pr's and Tb's, can really lie inside a wide gap, and make the real one narrower still."], "caution": "Some of these results are doubtful; see the notes after them.", "structure": {"cell": {"a": 6.754, "c": 12.304}, "sites": [["Er", "8b", 0.1265, 0.3546, 0.1145], ["Ge", "8b", 0.1005, 0.151, 0.6315], ["O", "4a", 0.8041, 0.8041, 0], ["O", "8b", 0.0342, 0.0778, 0.872], ["O", "8b", 0.0645, 0.6623, 0.179], ["O", "8b", 0.1432, 0.3192, 0.2942]], "relaxed_in": "r²SCAN", "starting_structure": "a measured one from the Crystallography Open Database"}, "values": {"host_band_gap_eV": 5.77, "stable_charges": [1, -1], "transition_levels": [{"charges": "+1/-1", "above_valence_band_eV": 4.32, "below_conduction_band_eV": 1.45}]}, "ground_state": {"method": "r²SCAN", "program": "our DFT code", "energy_above_hull_meV_per_atom": 16, "magnetic_order_without_4f_moments": "none"}, "notes_on_the_results": {"notes": ["Charges from +1 to −1 were calculated, in a supercell of 88 atoms whose images lie 9.6 Å apart. There, at one mean-value k-point, away from Γ, VASP relaxed twelve defect structures with PBEsol, and then, with r²SCAN, the best at each charge that the defect held. A relaxation stops, often at its first step in the second functional, once it is predicted to gain under 4 meV more in the first or 8 meV in the second, and that gain is counted. One that runs out of steps may have up to 50 meV left. The size correction (after Kumagai and Oba) uses a static permittivity of 10.1 to 11.7 by axis. Of three sites it is on the one that is lowest at a charge of +1, by 0.26 and 0.57 eV in PBEsol. Its other charges were started only there, and on another site its levels may differ. Of the four sites that O has, only three were calculated.", "VASP then ran HSE06 on four of the defect's structures and on the perfect cell, with the atoms held. Those are the states that were stable in r²SCAN or might become so, and the hybrid hasn't tested any other charge. The valence-band top is the perfect cell's highest level, moved by r²SCAN's step from its k-point to the true top, and the gap of 5.8 eV is HSE06's by our DFT code. The 4f electrons of Er are held in the core, so any band edge, level or trapping that they would bring is left out.", "As the Fermi level rises through the gap, the defect's charge goes from +1 to −1. (+1/−1) lies 4.32 eV above the valence-band top and 1.45 eV below the conduction-band bottom. It takes more than one electron at once (negative U), and there the charge 0 lies 0.20 eV higher.", "Counting from the valence-band top, the study from r²SCAN's energies, in the same gap, has (+1/0) at 4.06 eV; (0/−1) unsettled at 4.46 eV. That study's energy at a charge of 0 isn't plain r²SCAN's, whose self-interaction tends to spread a carrier. The trapped electron's energy is taken from its orbital, as calculated in the same structure without that carrier. Not all of that study's levels are settled.", "At a charge of +1, it has 3 Er at 2.58 to 2.94 Å, 1 Ge at 2.67 Å and 7 O at 2.77 to 3.05 Å, where O had 1 Ge at 1.78 Å, 3 Er at 2.26 to 2.52 Å and 7 O at 2.59 to 3.12 Å, and lies 0.5 Å off the site, and one Ge atom has moved 1.1 Å away from the defect's site. At a charge of −1, it has 3 Er at 2.53 to 2.74 Å, 7 O at 2.71 to 3.08 Å and 1 Ge at 2.90 Å, where O had 1 Ge at 1.78 Å, 3 Er at 2.26 to 2.52 Å and 7 O at 2.59 to 3.12 Å, and lies 0.3 Å off the site, and one Ge atom has moved 1.3 Å away from the defect's site.", "With self-interaction taken out, the study in r²SCAN traps an electron 1.72 eV from the conduction-band bottom, at a charge of 0. Methods can differ by half an eV or more on such a carrier, even on one structure.", "HSE06 often makes so wide a gap too narrow, by a few tenths of an eV or, in the widest, by over 2 eV, so levels may lie further from one edge or both than is given, and one just inside the true gap may be missed.", "The remaining notes are on the crystal's structure and ground state.", "The crystal lies 16 meV per atom above another structure of this formula, one built by analogy with a form of Ho₂Ge₂O₇, in space group Fd-3m."], "on_the_method": {"known_error": "Twenty donors' levels were 0.13 eV from measured ones on average, but the eight deeper than 0.1 eV were 0.3 off and the worst 1.2."}}, "run_times": {"this_property": ["Our DFT code, r²SCAN single point (44 atoms, 16 k-points): 27 s on 4 vCPUs (Intel Xeon).", "Our DFT code, HSE06 single point (44 atoms, 8 k-points): 1.7 min on 16 vCPUs (Intel Xeon).", "Our DFT code, r²SCAN single point with band energies (44 atoms, 75 k-points, bands at 4 k-points): 20 s on 16 vCPUs (Intel Xeon).", "Our DFT code, r²SCAN DFPT Γ-point phonons, permittivity and Born charges with their ground state (44 atoms, 16 k-points, 72-point k-mesh for the field's response in a reduced basis): 38 min on 16 vCPUs (Intel Xeon).", "pydefect, finite-size charge corrections, 21 runs: 2 to 3 s each on 4 vCPUs (AMD EPYC), summing to 46 s.", "Its runs, timed or not, include those on the perfect crystal, and the semilocal search for the defect's structures."]}}